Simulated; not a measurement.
{"title": "The resistivity that dilute F adds to CuAl2", "method": "Plane-wave PAW DFT in our DFT code, at 570 eV with a Fermi–Dirac smearing of 0.1 eV. In a small cell of 96 sites, r²SCAN relaxed each defect from one or more shaken starts with no symmetry, and the lowest end was searched for lower electronic and magnetic states in each functional but LAK, which is run without spin, and only where r²SCAN finds no moment. A moment that gains under 0.01 eV is dropped. That form, and up to two within 0.2 eV of it, were then relaxed with their symmetry held in a large cell of 192 sites at the crystal's own lattice, which chose between them. The resistivity is that of a lone defect in the infinite metal, to all orders in the large cell's self-consistent potential (on 3×3×3 k-points), and is averaged over its equivalent sites and orientations. One at.% is one defect for each 100 of the crystal's atoms. At the Cu site, a separate search in that small cell began with the guest in holes beside the empty site, or in the place of an unlike neighbour that had moved onto it. A few of its lowest new ends were further starts, and were ranked in the large cell too. One is taken if it's lower by about 0.02 eV or more. At the Cu site, a lower form of another sort, with the guest well off that site or a host atom off its own, is given separately, as a pair. Its gain is from the final runs, while the energies of the next lowest ends are the relaxations', so the two can differ. PBEsol, RPBE and LAK take the same structure, scaled to their own volume of the crystal. It's the cold, dilute limit, with no phonons, clusters or Kondo effect, and with no spin–orbit coupling unless that is named.", "our tests": "In our r²SCAN tests on about ten symmetric defects in six good metals, a denser mesh or a smearing of 0.04 eV changed the resistivity by at most 2%, and a cell of half the size by at most 4% (or 5% for one very weak scatterer). On 28 impurities' places, about twice as many fresh starts of the same kinds found nothing lower by more than about 0.01 eV, but other kinds of start often did. The functionals' spread is no bound on the error. Every guest between the sites also had a separate search, which began with it in a host atom's place. That found a lower form for about one in twelve, all in compounds, and their records give that form or tell of it. About half of all the guests between the sites also had a wider search in VASP, which led to a form lower than ours for about 4% of them, so some of the rest probably have one too. Where H, B, C, N, O, F, P, S, Cl or Ar stands for a host atom, it was also searched from farther off that site. That found a lower form or pair at about one site in five, as their records say. Other guests had that search only in a few roomy hosts. About 600 of the searched sites also had a wider search in VASP, which led to a still lower form or pair at about 4% of them, so some of the rest probably have one too.", "lab check": "This method passed its lab check on elemental metals. The main method differed from the measured residual resistivities of 67 solutes and vacancies, in 12 elemental metals, by 30% on average, where our limit for passing is 35%. The 6 vacancies were off by a factor of 1.6 on average (5 too high), and the 12 solutes in cobalt by a factor of 1.6 on average (11 too low). The worst was a magnetic solute, too low by a factor of 4.9 in r²SCAN, but within a quarter in three other functionals. The main method differed from 6 less certain values, among them Ru's only two, by a factor of 2.3 on average. We found no measurement for Rh, Ir or a compound.", "host": {"formula": "CuAl2", "structure": "θ phase", "space group": "I4/mcm (140)", "a, b and c in r²SCAN, Å": [6.001, 6.001, 4.8]}, "defects": [{"defect": "F between the sites", "the added resistivity in the dilute limit, in µΩ·cm per at.%, as a mean over directions": {"r²SCAN": 4.62, "PBEsol": 4.24, "RPBE": 4.1, "LAK": 4.71}, "the methods' range, as % of their mean": 14, "that resistivity along each axis, in r²SCAN": {"a": 4.84, "c": 4.18}, "that resistivity from the small cell, in r²SCAN": {"relaxed": 4.56}, "the relaxed defect, in r²SCAN": {"nearest atoms' distances from it, Å (and those of their sites in the perfect crystal)": ["2 Al at 1.77 (1.35)"], "largest move of a host atom, Å": 0.42, "swelling of the crystal at a fixed number of sites, Å³, from the stress": 12.8, "Bader charge, e": -1.06, "host atoms' median Bader charges, e": {"Cu": -2.12, "Al": 1.06}}, "search": {"starts": 7, "of which ended in this form": 5, "next lowest ends, in r²SCAN": [{"eV higher, in the small cell": 1.2, "nearest atoms": {"Al": 2}, "shortest distance, Å": 1.81}]}}, {"defect": "F beside a vacancy on the Cu site", "the added resistivity in the dilute limit, in µΩ·cm per at.%, as a mean over directions": {"r²SCAN": 8.01, "PBEsol": 7.31, "RPBE": 7.02, "LAK": 8.27}, "the methods' range, as % of their mean": 16, "that resistivity along each axis, in r²SCAN": {"a": 8.32, "c": 7.4}, "that resistivity from the small cell, in r²SCAN": {"relaxed": 7.89, "with the host's atoms left on their sites": 6.47}, "the relaxed defect, in r²SCAN": {"nearest atoms' distances from it, Å (and those of their sites in the perfect crystal)": ["2 Al at 1.81 (1.56)"], "largest move of a host atom, Å": 0.26, "distance from the site's middle, Å": 1.48, "swelling of the crystal at a fixed number of sites, Å³, from the stress": 5.2}, "search": {"starts": 6, "of which ended in this form": 6}, "doubts": ["Some of these results are doubtful; see the notes after them."], "notes_on_the_results": {"doubts": ["In r²SCAN it's only metastable, since the same atoms are 0.17 eV lower as a pair: F in a hole 3.2 Å from a vacancy on the Cu site."]}}, {"defect": "F bound to a vacancy on the Al site", "the added resistivity in the dilute limit, in µΩ·cm per at.%, as a mean over directions": {"r²SCAN": 11.9, "PBEsol": 11.1, "RPBE": 10.8, "LAK": 12.4}, "the methods' range, as % of their mean": 14, "that resistivity along each axis, in r²SCAN": {"a": 13.1, "c": 9.7}, "that resistivity from the small cell, in r²SCAN": {"relaxed": 11.9, "with the host's atoms left on their sites": 10.7}, "the relaxed defect, in r²SCAN": {"nearest atoms' distances from it, Å (and those of their sites in the perfect crystal)": ["2 Al at 1.83 (1.55)"], "largest move of a host atom, Å": 0.4, "distance from the site's middle, Å": 2.04, "swelling of the crystal at a fixed number of sites, Å³, from the stress": 7.3}, "search": {"starts": 6, "of which ended in this form": 3, "next lowest ends, in r²SCAN": [{"eV higher, in the small cell": 0.46, "nearest atoms": {"Al": 1}, "shortest distance, Å": 1.72}, {"eV higher, in the small cell": 1.06, "nearest atoms": {"Al": 1}, "shortest distance, Å": 1.78}]}}], "lower pairs": [{"defect": "F in a hole 3.2 Å from a vacancy on the Cu site", "the added resistivity in the dilute limit, in µΩ·cm per at.%, as a mean over directions": {"r²SCAN": 7.72, "PBEsol": 7.07, "RPBE": 6.76, "LAK": 7.87}, "the methods' range, as % of their mean": 15, "its energy less that of F beside a vacancy on the Cu site, which has the same atoms, eV": {"r²SCAN": -0.17, "PBEsol": -0.09, "RPBE": -0.1}, "that resistivity along each axis, in r²SCAN": {"a": 8.15, "c": 6.85}, "that resistivity from the small cell, in r²SCAN": {"relaxed": 7.59}, "the relaxed defect, in r²SCAN": {"nearest atoms' distances from it, Å (and those of their sites in the perfect crystal)": ["1 Al at 1.77 (1.37)", "1 Al at 1.78 (1.34)"], "largest move of a host atom, Å": 0.45, "distance from the site's middle, Å": 3.21, "swelling of the crystal at a fixed number of sites, Å³, from the stress": 7.2}, "search": {"starts": 8, "of which ended in this form": 1, "next lowest ends, in r²SCAN": [{"eV higher, in the large cell": 0.01, "nearest atoms": {"Al": 2}, "shortest distance, Å": 1.82}, {"eV higher, in the large cell": 0.17, "nearest atoms": {"Al": 2}, "shortest distance, Å": 1.81}]}, "doubts": ["Some of these results are doubtful; see the notes after them."], "notes_on_the_results": {"doubts": ["In r²SCAN the pair is hardly bound, if at all, as its energy is +0.10 eV against two separate defects, F between the sites and a vacancy on the Cu site.", "Another form lies within 0.04 eV, and may be the real one."]}}], "where it sits": {"about": "Each place's energy over the lowest one's, in eV, with any host atom that it replaces returned to the crystal. Vibrations are left out, and this doesn't say how much dissolves. The energies depend on the host's chemical potentials, and are given at the two outer bounds, where one of its own point defects costs nothing. A compound that forms a second phase first can stop an eV or more short of either. A functional is left out if those defects lack it, or if in it they would form by themselves. A place that is lowest at both bounds is lowest at any composition, and otherwise these don't settle it.", "at the bound that is rich in Cu": {"between the sites": {"r²SCAN": 0.0, "PBEsol": 0.0, "RPBE": 0.0}, "beside a vacancy on the Cu site": {"r²SCAN": 1.6, "PBEsol": 1.5, "RPBE": 1.37}, "bound to a vacancy on the Al site": {"r²SCAN": 0.38, "PBEsol": 0.56, "RPBE": 0.36}, "in a hole 3.2 Å from a vacancy on the Cu site": {"r²SCAN": 1.43, "PBEsol": 1.41, "RPBE": 1.28}}, "at the bound that is rich in Al": {"between the sites": {"r²SCAN": 0.0, "PBEsol": 0.0, "RPBE": 0.0}, "beside a vacancy on the Cu site": {"r²SCAN": 0.71, "PBEsol": 0.61, "RPBE": 0.62}, "bound to a vacancy on the Al site": {"r²SCAN": 0.82, "PBEsol": 1.01, "RPBE": 0.74}, "in a hole 3.2 Å from a vacancy on the Cu site": {"r²SCAN": 0.54, "PBEsol": 0.52, "RPBE": 0.52}}, "halfway between those": {"between the sites": {"r²SCAN": 0.0, "PBEsol": 0.0, "RPBE": 0.0}, "beside a vacancy on the Cu site": {"r²SCAN": 1.15, "PBEsol": 1.06, "RPBE": 1.0}, "bound to a vacancy on the Al site": {"r²SCAN": 0.6, "PBEsol": 0.78, "RPBE": 0.55}, "in a hole 3.2 Å from a vacancy on the Cu site": {"r²SCAN": 0.98, "PBEsol": 0.97, "RPBE": 0.9}}}, "series": ["The resistivity of F between the sites in conductors for wiring", "The resistivity of foreign atoms between the sites of CuAl2", "The resistivity of F in place of an atom in conductors for wiring", "The resistivity of foreign atoms on the Cu site of CuAl2", "The resistivity of foreign atoms on the Al site of CuAl2", "The resistivity of F paired with a vacancy or a displaced atom in conductors for wiring"], "structures, in r²SCAN": {"crystal": {"primitive vectors, Å": [[0.0, 0.0, -4.8004], [3.0007, -3.0007, -2.4002], [-3.0007, -3.0007, 2.4002]], "atoms, Å": ["Cu 0 0 -1.2001", "Cu 0 0 -3.6003", "Al 0.9557 -2.045 -2.4002", "Al -0.9557 -3.9564 -2.4002", "Al -0.9557 -2.045 0", "Al 0.9557 -3.9564 -4.8004"], "supercell, in primitive vectors": [[4, -2, 2], [2, -2, -2], [0, 2, -2]]}, "F between the sites": {"place in the crystal, Å": [0.0, -3.001, 0.0], "nearest atoms, from there": ["F 0 0 0", "Al -1.253 1.253 0", "Al 1.253 -1.253 0", "Al 0.981 0.981 -2.52", "Al -0.981 -0.981 -2.52", "Al 0.981 0.981 2.52", "Al -0.981 -0.981 2.52", "Al -2.082 -2.082 0", "Al 2.082 2.082 0", "Cu 0.017 3.001 -1.217", "Cu -0.017 -3.001 1.217", "Cu -0.017 -3.001 -1.217", "Cu -3.001 -0.017 1.217", "Cu -3.001 -0.017 -1.217", "Cu 0.017 3.001 1.217", "Cu 3.001 0.017 1.217", "Cu 3.001 0.017 -1.217", "Al 2.034 -2.034 -2.468", "Al -2.034 2.034 2.468", "Al -2.034 2.034 -2.468", "Al 2.034 -2.034 2.468", "Al -2.049 3.979 0", "Al -3.979 2.049 0", "Al 3.979 -2.049 0", "Al 2.049 -3.979 0"]}, "F beside a vacancy on the Cu site": {"place in the crystal, Å": [0.0, 0.0, -1.2], "nearest atoms, from there": ["F 1.049 1.049 0", "Cu -0.024 -0.006 -2.419", "Cu -0.006 -0.024 2.419", "Al -0.921 -1.965 1.187", "Al -1.965 -0.921 -1.187", "Al 0.954 -1.996 -1.19", "Al -1.996 0.954 1.19", "Al 2.055 -1.052 1.316", "Al -1.052 2.055 -1.316", "Al 0.897 2.163 1.42", "Al 2.163 0.897 -1.42", "Cu -2.968 -2.968 0", "Al -0.943 -3.938 -1.208", "Al -3.938 -0.943 1.208", "Al 2.049 0.914 3.598", "Al 0.914 2.049 -3.598", "Al -0.951 2.031 3.6", "Al 2.031 -0.951 -3.6", "Al -3.951 0.952 -1.224", "Al 0.952 -3.951 1.224", "Cu -3.016 2.993 -0.019", "Cu 2.993 -3.016 0.019"]}, "F bound to a vacancy on the Al site": {"place in the crystal, Å": [0.956, -2.045, -2.4], "nearest atoms, from there": ["F -0.85 -0.85 -1.653", "Cu -0.99 2.066 1.188", "Cu 2.066 -0.99 1.188", "Cu -0.981 2.146 -1.198", "Cu 2.146 -0.981 -1.198", "Al 1.031 1.031 2.297", "Al 1.161 1.161 -2.389", "Al -1.899 0.004 2.401", "Al 0.004 -1.899 2.401", "Al -2.189 -2.189 0.073", "Al 2.989 1.059 -0.003", "Al 1.059 2.989 -0.003", "Al 0.239 -2.116 -2.392", "Al -2.116 0.239 -2.392", "Al 1.133 -3.026 0.04", "Al -3.026 1.133 0.04", "Cu -0.931 2.037 -3.591", "Cu 2.037 -0.931 -3.591", "Cu -0.951 2.051 3.588", "Cu 2.051 -0.951 3.588", "Cu -0.96 -3.973 -1.187", "Cu -3.973 -0.96 -1.187", "Cu -0.952 -3.97 1.222", "Cu -3.97 -0.952 1.222", "Al 4.128 -1.93 0.013", "Al -1.93 4.128 0.013"]}, "F in a hole 3.2 Å from a vacancy on the Cu site": {"place of the site that lost its atom, Å": [0.0, 0.0, -1.2], "nearest atoms, from there": ["Cu -0.01 -0.021 -2.37", "Cu -0.015 -0.004 2.375", "Al 1.685 1.215 -1.157", "Al -0.95 -1.98 1.188", "Al -1.983 0.948 1.19", "Al -1.992 -0.953 -1.19", "Al 0.893 -2.043 -1.191", "Al -0.98 2.002 -1.2", "Al 0.958 2 1.271", "Al 1.988 -0.988 1.326", "F 2.989 0.009 -1.175", "Cu 2.963 -2.98 0.02", "Al -3.934 -0.948 1.2", "Cu -2.985 2.991 0.001", "Al -3.937 0.949 -1.21", "Cu -2.992 -2.991 0", "Al -0.949 3.943 1.216", "Cu 3.005 2.986 0.02", "Al 0.943 -3.945 1.223", "Al -0.958 2.031 3.599", "Al -2.036 0.953 -3.598", "Al -2.035 -0.959 3.598", "Al -0.964 -2.034 -3.6", "Al 0.946 3.968 -1.206", "Al -0.976 -3.971 -1.208", "Al 2.031 0.956 3.628", "Al 3.972 0.98 1.324", "Al 2.002 -0.977 -3.696", "Al 4.245 -1.244 -1.206", "Cu 3.001 2.984 -2.409", "Cu 2.98 -3.002 -2.415", "Al 3.973 0.969 -3.715", "Al 5.072 2.078 -1.197", "Cu 5.995 0.017 0.018", "Cu 6 0.018 -2.417"]}}, "run_times": ["r²SCAN relaxation of the perfect crystal in our DFT code (6 atoms): 16 s on 8 vCPUs (AMD EPYC).", "r²SCAN relaxations from several starts, without symmetry, in our DFT code, 5 runs (96 to 97 atoms): 365 to 1,752 s each on 16 vCPUs (AMD EPYC, Intel Xeon).", "r²SCAN search for lower electronic states in our DFT code, 4 runs (96 to 97 atoms): 421 to 659 s each on 16 vCPUs (AMD EPYC, Intel Xeon).", "PBEsol stresses of the perfect crystal, for its volume, in our DFT code (6 atoms): 25 s on 8 vCPUs (AMD EPYC).", "PBEsol search for lower electronic states in our DFT code, 4 runs (96 to 97 atoms): 204 to 321 s each on 16 vCPUs (AMD EPYC).", "RPBE stresses of the perfect crystal, for its volume, in our DFT code (6 atoms): 25 s on 8 vCPUs (AMD EPYC).", "RPBE search for lower electronic states in our DFT code, 4 runs (96 to 97 atoms): 234 to 296 s each on 16 vCPUs (AMD EPYC).", "r²SCAN relaxation in our DFT code, 5 runs (192 to 193 atoms): 142 to 713 s each on 16 vCPUs (AMD EPYC, Intel Xeon).", "r²SCAN residual resistivity in our DFT code, 10 runs (96 to 193 atoms): 133 to 648 s each on 16 vCPUs (AMD EPYC, Intel Xeon).", "PBEsol residual resistivity in our DFT code, 4 runs (192 to 193 atoms): 258 to 423 s each on 16 vCPUs (AMD EPYC, Intel Xeon).", "RPBE residual resistivity in our DFT code, 4 runs (192 to 193 atoms): 199 to 374 s each on 16 vCPUs (AMD EPYC).", "LAK stresses of the perfect crystal, for its volume, in our DFT code (6 atoms): 29 s on 8 vCPUs (AMD EPYC).", "LAK residual resistivity in our DFT code, 3 runs (192 to 193 atoms): 273 to 529 s each on 16 vCPUs (AMD EPYC).", "r²SCAN single point on the perfect supercell in our DFT code, 2 runs (96 to 192 atoms): 13 to 20 s each on 16 vCPUs (AMD EPYC).", "PBEsol single point on the perfect supercell in our DFT code (192 atoms): 22 s on 16 vCPUs (AMD EPYC).", "RPBE single point on the perfect supercell in our DFT code (192 atoms): 16 s on 16 vCPUs (AMD EPYC).", "r²SCAN stresses of the perfect crystal, for its volume, in our DFT code (6 atoms): 40 s on 8 vCPUs (AMD EPYC).", "LAK residual resistivity in our DFT code, in which at least one calculation stopped for want of memory: 337 s on 16 vCPUs (AMD EPYC).", "LAK residual resistivity in our DFT code (192 atoms): 38 s on one H100."]}